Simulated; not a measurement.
{"formula": "Tl4Dy3TmS8", "space_group": "R-3m", "property": "electric field gradients and quadrupole couplings", "method": {"name": "r²SCAN+rVV10", "program": "our DFT code", "known_error": "In our tests on 74 crystals, 83 quadrupole couplings of various elements lay typically 10% from the measured ones, and within 25% four times in five, though small ones can be far off."}, "notes": ["The gradients are for atoms at rest. Vzz is the tensor's principal value of largest size. A coupling is the size of eQVzz/h, for the isotope's tabulated quadrupole moment Q (Stone, IAEA, INDC(NDS)-0833, 2021). A site's number counts its element's sites in the structure's order.", "Spin–orbit coupling is left out, which can move the gradients at and beside Tl. In our tests it moved some heavy elements' by next to nothing, and Bi's in Bi₂Se₃ by over half.", "We haven't compared a gradient at Tl1 and Tl2 with measurement, so the known error doesn't cover it.", "Any hyperfine field from the 4f moments of Dy and Tm is left out.", "The remaining notes are on the crystal's structure and ground state.", "Dy and Tm are calculated as trivalent, with their 4f electrons held in the core, so those moments and levels are left out. Their PAW files are pslibrary's, regenerated with an added f projector that was set by agreement with VASP.", "Tm's empty 4f level may really lie below the conduction band, and narrow the gap.", "The gap in r²SCAN+rVV10 is typically 20 to 30% too narrow, by our tests.", "With spin–orbit coupling a gap in r²SCAN+rVV10 is usually too narrow, so it needn't be nearer the real one than the gap without.", "The ground state's values with spin–orbit coupling are our DFT code's without it, plus the changes that VASP finds in r²SCAN, since our DFT code can't add it with our PAW files that hold 4f electrons in the core."], "caution": "The crystal's structure or ground state is in some doubt; see the notes after the results.", "values": {"sites": {"Tl1": {"Vzz_1e21_V_per_m2": -7.52, "asymmetry": 0.0}, "Tl2": {"Vzz_1e21_V_per_m2": -7.91, "asymmetry": 0.01}, "Dy": {"Vzz_1e21_V_per_m2": null}, "Tm": {"Vzz_1e21_V_per_m2": null}, "S1": {"Vzz_1e21_V_per_m2": 1.26, "asymmetry": 0.0, "Vzz_axis": "along c", "isotope": "33S", "quadrupole_coupling_size_MHz": 2.12, "highest_NQR_line_MHz": 1.06}, "S2": {"Vzz_1e21_V_per_m2": 1.11, "asymmetry": 0.34, "Vzz_axis": "at 51° to its shortest bond (to Tm)", "isotope": "33S", "quadrupole_coupling_size_MHz": 1.87, "highest_NQR_line_MHz": 0.953}}}, "structure": {"cell": {"a": 7.938, "c": 22.381}, "sites": [["Tl", "3a", 0, 0, 0], ["Tl", "9e", 0.5, 0, 0], ["Dy", "9d", 0.5, 0, 0.5], ["Tm", "3b", 0, 0, 0.5], ["S", "6c", 0, 0, 0.2334], ["S", "18h", 0.1651, 0.8349, 0.5663]], "relaxed_in": "r²SCAN+rVV10", "starting_structure": "a calculated one from the Alexandria database"}, "ground_state": {"method": "r²SCAN+rVV10", "program": "our DFT code", "energy_above_hull_meV_per_atom": 1, "magnetic_order_without_4f_moments": "none"}, "notes_on_the_results": {"notes": ["In 10²¹ V/m², Vzz comes out as +3.56 (asymmetry 0.17) at Dy and +2.94 (asymmetry 0.00) at Tm. That isn't given as a value, since the 4f electrons are frozen as a round shell, which leaves out their own gradient.", "By Löwdin's projections, S1's p orbital along the axis of Vzz holds 1.56 electrons, and the two across it 1.60 each on average; S2's p orbital along the axis of Vzz holds 1.56 electrons, and the two across it 1.60 each on average. These counts move charge from anions to cations, so they compare only between sites with like neighbours, and to about 0.03 electron. In our tests an imbalance of under 0.2 electron followed the gradient poorly.", "The remaining notes are on the crystal's structure and ground state.", "The ground state's band edges weren't searched for again with spin–orbit coupling, so its gap with that may be too wide."]}, "run_times": {"this_property": ["Our DFT code, r²SCAN+rVV10 single point with electric field gradients (16 atoms, 100 k-points): 15 s on 4 vCPUs (AMD EPYC).", "Our DFT code, r²SCAN+rVV10 single point (16 atoms, 100 k-points): 18 s on 4 vCPUs (AMD EPYC).", "Together these used 2.2 vCPU-minutes."]}}